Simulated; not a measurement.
{"formula": "Tl3Mn2HfTe6", "space_group": "C2/m", "property": "Bader charges", "method": {"name": "r²SCAN+rVV10, with Bader's analysis of the density", "program": "our DFT code", "known_error": "In our tests on over 100 crystals, our DFT code's and VASP's mean charges of an element differed by 0.01 e in the median, and by about 0.3 e at most, in perchlorates, where our DFT code's match a calculation with all the electrons."}, "notes": ["A Bader charge is not an oxidation state: in a salt it's usually smaller, and in an alloy it also counts how the atoms share the space.", "Our own script averages the atoms' charges, and gives any maximum of the density on a bond between two like atoms of a non-metal or metalloid to those atoms.", "Electrons between the atoms, as in an electride, count as an atom's unless the density has a maximum there.", "The values leave out spin–orbit coupling.", "The remaining notes are on the crystal's structure and ground state.", "r²SCAN+rVV10 can give a metal moments that are too large, or that the real one lacks, and can choose the wrong order."], "values": {"mean_charges_e": {"Tl": 0.46, "Mn": 1.01, "Hf": 1.85, "Te": -0.87}, "mean_basin_volumes_Å3": {"Tl": 30.0, "Mn": 14.0, "Hf": 15.3, "Te": 37.3}}, "structure": {"cell": {"a": 7.264, "b": 12.576, "c": 8.179, "beta": 107.18}, "sites": [["Tl", "2a", 0, 0, 0], ["Tl", "4g", 0, 0.3373, 0], ["Mn", "4h", 0, 0.1677, 0.5], ["Hf", "2d", 0, 0.5, 0.5], ["Te", "4i", 0.2331, 0, 0.7018], ["Te", "8j", 0.2344, 0.3332, 0.7031]], "relaxed_in": "r²SCAN+rVV10", "starting_structure": "a calculated one from the Alexandria database"}, "ground_state": {"method": "r²SCAN+rVV10", "program": "our DFT code", "energy_above_hull_meV_per_atom": 14, "magnetic_order": "ferromagnetic"}, "run_times": {"this_property": ["Our DFT code, r²SCAN+rVV10 single point with Bader charges (12 atoms, 240 k-points, spin-polarised): 1.9 min on 16 vCPUs (Intel Xeon)."]}}